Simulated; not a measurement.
{"material": "amorphous As₅₀Se₅₀", "family": "infrared chalcogenide glasses", "design": {"base": "Se", "second": "As", "second_percent": 50, "third": null, "third_percent": 0, "fourth": null, "fourth_percent": 0}, "nominal_atomic_percent": {"As": 50.0, "Se": 50.0}, "method": "One cell of this glass, which learned potentials quenched from the melt and DFT then relaxed. One cell's values scatter about the glass's. The melts were cooled under a load, which was chosen to bring six trial glasses near their measured densities. So fast a quench leaves more disorder than a real glass has, and the composition may really crystallise or unmix. VASP then calculated the cells in r²SCAN+rVV10 at one k-point, without spin. A cell counts as relaxed if no force is over 0.15 eV/Å. A learned potential proposes how the ions follow a strain or a field, and directions in which it slides are pinned. That can leave one cell's modulus a fifth too high. The moduli are Voigt's averages, an upper bound. Neighbours are counted within 0.4 Å of the sum of their covalent radii but not across four-membered rings, and their means are over the atoms. The mean bond length averages each kind of bond's median. The formation energy is from the elements' crystals and molecules, whose runs had their own cutoff and k-meshes, with no correction. The electrons' responses are plain r²SCAN's. The spectrum is of independent electrons on a finer mesh, with the empty bands raised by HSE06's shift. Tauc's line is fitted where α is 100,000 to 400,000 per cm. The index is at 1550 nm, from that spectrum alone. The index leaves out the defects' absorption, below the Tauc gap or under 0.25 eV in r²SCAN. A nearly gapless cell's index can be a fifth from the others'.", "check_against_measurements": {"summary": "Against measurements on chalcogenide films and glasses, this method's mean error, and its root-mean-square error in a change, were: density 3% low and 4% (32 cases, and 1 with no value); Young's modulus 14% low and 20% (32 cases); index 7% high and 11% (18 cases); dielectric constant κ 4% high and 24% (8 cases, and 2 with no value); Tauc gap 22% low and 29% (27 cases). Over amorphous materials of all sorts, they were 1% high and 2% for 50 bond lengths, and 1% high and 13% for 53 coordination numbers. Between like materials the Tauc gap did no better than predicting no change. There were too few cases to judge dielectric constant κ. No formation energy or thermal conductivity was compared.", "properties": {"density": {"bar": "met", "least_change_taken_as_resolved": "10%"}, "Young's modulus": {"bar": "missed, with an error in a change of 20%, against a bar of 13% and 44% for predicting no change", "least_change_taken_as_resolved": "22%"}, "refractive index": {"bar": "missed, with an error in a change of 11%, against a bar of 3.5% and 22% for predicting no change", "least_change_taken_as_resolved": "13%"}, "mean bond length": {"bar": "missed, with an error in a change of 2.7% among films, against a bar of 2% and 22% for predicting no change", "least_change_taken_as_resolved": "4%"}, "mean coordination number": {"bar": "missed, with an error in a change of 13% (15% among films), against a bar of 10% and 69% for predicting no change", "least_change_taken_as_resolved": "17%"}}, "failed": {"Tauc gap, between like materials": "an error in a change of 29%, against a bar of 9% and 24% for predicting no change"}}, "atoms_in_the_cell": {"As": 50, "Se": 50}, "density_g_per_cm3": 4.448, "youngs_modulus_gpa": 15.724, "mean_coordination": 2.52, "mean_bond_length_angstrom": 2.44, "formation_energy_ev_per_atom": -0.007, "static_dielectric_constant": 12.503, "refractive_index": 3.068, "tauc_gap_ev": 1.154, "bulk_modulus_gpa": 14.44, "shear_modulus_gpa": 5.963, "electronic_dielectric_constant": 8.797, "hse06_gap_between_levels_at_gamma_ev": 1.258, "failures": [], "structure_from_the_learned_potential": {"cubic_cell_side_angstrom": 14.165, "positions_angstrom": {"As": [[8.394, 6.992, 13.329], [9.522, 4.776, 10.806], [3.674, 3.773, 0.64], [1.964, 4.262, 5.673], [7.024, 12.094, 7.893], [13.167, 13.396, 0.645], [7.541, 0.932, 12.689], [9.049, 7.332, 8.551], [7.974, 9.274, 1.667], [2.531, 6.56, 6.578], [1.595, 8.61, 3.52], [0.637, 7.835, 5.629], [13.826, 3.314, 2.687], [9.517, 10.072, 12.223], [6.132, 14.1, 10.89], [14.074, 5.742, 7.827], [7.707, 4.676, 6.166], [4.258, 13.02, 5.28], [10.246, 5.54, 7.292], [13.754, 3.891, 6.206], [10.288, 7.728, 11.868], [11.696, 9.525, 7.678], [13.202, 13.578, 8.316], [8.179, 4.556, 12.848], [12.895, 14.115, 3.035], [4.219, 1.322, 4.906], [2.258, 7.779, 9.848], [2.936, 1.334, 9.774], [0.914, 9.914, 7.089], [9.71, 12.612, 1.7], [1.56, 5.91, 12.762], [8.845, 1.562, 5.493], [5.18, 4.545, 5.632], [10.611, 13.488, 11.914], [2.052, 12.693, 7.665], [4.0, 11.615, 3.207], [11.894, 7.283, 13.697], [11.325, 2.598, 8.609], [5.606, 11.131, 13.773], [2.594, 0.238, 1.783], [0.718, 6.263, 0.891], [3.738, 7.105, 13.04], [10.573, 11.458, 8.874], [13.852, 10.187, 3.065], [6.381, 0.004, 2.075], [10.062, 6.29, 0.902], [2.703, 3.301, 7.89], [11.791, 9.435, 0.764], [3.263, 10.976, 11.413], [9.005, 8.669, 5.243]], "Se": [[11.625, 11.27, 12.146], [13.721, 9.272, 8.963], [8.673, 0.636, 1.939], [8.098, 11.315, 2.963], [11.573, 0.646, 13.728], [8.458, 12.872, 12.909], [8.745, 10.321, 9.96], [3.22, 9.941, 4.739], [14.128, 9.978, 0.636], [7.412, 2.527, 7.172], [1.074, 4.241, 9.368], [1.701, 9.183, 11.776], [6.613, 13.064, 5.67], [5.504, 10.054, 11.608], [9.512, 2.443, 10.273], [1.761, 12.497, 2.994], [3.19, 9.434, 8.412], [11.097, 12.71, 3.696], [2.195, 3.653, 12.935], [10.687, 6.879, 5.383], [12.043, 6.047, 9.001], [13.211, 4.506, 0.721], [2.259, 1.776, 3.622], [4.293, 6.773, 10.719], [5.958, 1.977, 3.387], [11.759, 2.067, 2.829], [3.231, 11.522, 13.814], [10.088, 4.025, 0.067], [2.443, 5.208, 2.151], [5.194, 5.387, 13.914], [0.761, 0.89, 0.36], [10.851, 1.024, 6.864], [12.861, 1.216, 9.861], [7.563, 7.75, 3.497], [13.205, 5.125, 4.21], [12.716, 10.878, 6.027], [7.779, 14.055, 9.131], [7.603, 5.769, 9.682], [5.628, 9.209, 1.105], [4.455, 6.778, 5.115], [7.411, 8.009, 6.918], [4.009, 13.941, 8.389], [4.969, 2.092, 10.724], [4.79, 4.505, 8.033], [9.028, 3.72, 4.396], [0.814, 12.736, 9.763], [12.121, 8.454, 2.949], [5.57, 0.719, 14.04], [0.646, 0.245, 6.675], [9.202, 11.719, 6.9]]}}, "structure_relaxed_by_dft": {"cubic_cell_side_angstrom": 14.216, "positions_angstrom": {"As": [[8.5, 7.073, 13.407], [9.545, 4.873, 10.796], [3.554, 3.657, 0.587], [1.991, 4.212, 5.802], [7.029, 12.142, 7.986], [13.159, 13.386, 0.613], [7.683, 0.959, 12.726], [9.115, 7.436, 8.416], [8.047, 9.448, 1.558], [2.514, 6.603, 6.687], [1.594, 8.677, 3.616], [0.598, 7.88, 5.721], [13.879, 3.294, 2.685], [9.614, 10.102, 12.327], [6.227, 0.011, 10.93], [14.124, 5.682, 7.864], [7.74, 4.593, 6.24], [4.241, 13.052, 5.357], [10.265, 5.528, 7.246], [13.844, 3.752, 6.336], [10.384, 7.789, 11.88], [11.705, 9.42, 7.722], [13.215, 13.652, 8.301], [8.242, 4.64, 12.852], [12.961, 14.171, 3.023], [4.2, 1.294, 4.918], [2.217, 7.761, 9.993], [3.076, 1.456, 9.81], [0.841, 9.971, 7.2], [9.823, 12.681, 1.785], [1.499, 5.937, 12.856], [8.715, 1.454, 5.47], [5.186, 4.598, 5.726], [10.633, 13.522, 11.963], [2.099, 12.709, 7.793], [4.007, 11.651, 3.293], [12.048, 7.343, 13.675], [11.164, 2.586, 8.465], [5.639, 11.251, 13.64], [2.597, 0.177, 1.772], [0.747, 6.343, 0.958], [3.742, 7.015, 13.181], [10.57, 11.365, 8.903], [13.887, 10.259, 3.211], [6.475, 0.058, 2.015], [10.268, 6.325, 0.879], [2.818, 3.433, 8.086], [11.897, 9.471, 0.743], [3.114, 11.003, 11.394], [9.103, 8.661, 5.096]], "Se": [[11.696, 11.32, 12.161], [13.72, 9.286, 9.085], [8.785, 0.683, 1.933], [8.141, 11.427, 2.963], [11.709, 0.69, 13.644], [8.504, 12.902, 13.036], [8.722, 10.319, 10.085], [3.186, 10.024, 4.856], [0.004, 10.112, 0.751], [7.275, 2.423, 7.158], [1.123, 4.327, 9.507], [1.677, 9.13, 11.946], [6.608, 13.048, 5.732], [5.398, 10.231, 11.445], [9.434, 2.546, 10.233], [1.764, 12.501, 3.011], [3.104, 9.461, 8.578], [11.159, 12.817, 3.798], [2.018, 3.636, 12.978], [10.724, 6.785, 5.292], [12.062, 5.987, 9.0], [13.185, 4.645, 0.848], [2.252, 1.744, 3.602], [4.28, 6.73, 10.844], [5.968, 1.943, 3.432], [11.81, 2.057, 2.782], [3.283, 11.681, 13.786], [10.191, 4.082, 14.191], [2.475, 5.201, 2.117], [5.162, 5.159, 13.88], [0.775, 0.759, 0.307], [10.675, 0.857, 6.875], [12.878, 1.37, 9.676], [7.662, 7.816, 3.316], [13.429, 5.047, 4.33], [12.701, 10.816, 6.074], [7.88, 14.092, 9.172], [7.661, 5.99, 9.715], [5.7, 9.364, 0.963], [4.418, 6.816, 5.175], [7.476, 7.936, 6.724], [4.081, 14.059, 8.432], [5.132, 2.201, 10.753], [4.893, 4.68, 8.146], [9.067, 3.641, 4.458], [0.746, 12.876, 9.809], [12.132, 8.569, 3.0], [5.695, 0.933, 14.08], [0.666, 0.053, 6.6], [9.152, 11.6, 6.952]]}}, "run_times": ["melt and quench on a learned NEP in LAMMPS, and an anneal on PET-MAD-S 1.6, 6 runs (100 atoms): 823 to 1,149 s each on 4 vCPUs (AMD EPYC, Intel Xeon).", "r²SCAN+rVV10 relaxation in VASP, 6 runs (100 atoms): 485 to 2,136 s each on 16 vCPUs (AMD EPYC, Intel Xeon).", "r²SCAN response to a field in VASP, with no result, 2 runs: 115 to 6,590 s each on 16 vCPUs (AMD EPYC).", "r²SCAN+rVV10 elastic constants in VASP, 6 runs (100 atoms): 748 to 1,583 s each on 16 vCPUs (AMD EPYC, Intel Xeon).", "HSE06 levels in VASP, 4 runs (100 atoms): 157 to 289 s each on 16 vCPUs (AMD EPYC, Intel Xeon).", "r²SCAN optical spectrum in VASP, 4 runs (100 atoms): 380 to 680 s each on 16 vCPUs (AMD EPYC, Intel Xeon).", "r²SCAN response to a field in VASP, 2 runs (100 atoms): 2,269 to 2,383 s each on 16 vCPUs (AMD EPYC).", "r²SCAN+rVV10 force constants in VASP, 2 runs (100 atoms): 287 to 697 s each on 16 vCPUs (AMD EPYC)."]}